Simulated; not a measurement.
{"formula": "Gd2O3", "space_group": "Ia-3", "property": "core-level binding energy in X-ray photoemission", "of": {"line": "Gd 3d5/2"}, "method": {"name": "HSE06 without the valence electrons' spin–orbit coupling, with a core electron taken out of one atom in a supercell of 40 atoms, and the valence electrons relaxed (ΔSCF), but with at most seven electrons in that atom's 4f shell", "program": "The DFT code for the core holes, with the earlier builds' PAW data, and the DFT code for the rest", "known_error": "In our tests without moments, this calculation in HSE06 put 15 measured lines of elements past Ti too low by 0.4 to 2.8 eV. From a many-body calculation of the free atom, the DFT code estimates that HSE06 puts this level 5.1 eV (0.43%) too low, which isn't added."}, "notes": ["Counted from the valence band's top, an energy tells as much of that top as of the atom's charge, and a spectrum that is counted from the Fermi level would lie higher.", "A real line of Gd is often split, since a hole can change the filling of the f shell or couple to it, and this gives only one energy for it.", "The sites of Gd are numbered as the structure lists them, and a value without a site is the mean over its atoms.", "The energies are the calculation's own, with no measured line to set their scale. In the supercell, the DFT code's search for a lower state of the electrons was off. Satellites, vibrations and surfaces are left out.", "The remaining notes are on the crystal's structure and ground state.", "The gap in r²SCAN is typically 20 to 30% too narrow, by our tests.", "r²SCAN can choose the wrong magnetic order, or give one to a crystal that really has none."], "caution": "The crystal's structure or ground state is in some doubt; see the notes after the results.", "values": {"binding_energy_from_the_valence_band_top_eV": 1179.36, "binding_energy_from_the_valence_band_top_by_site_eV": {"Gd1": 1179.45, "Gd2": 1179.33}, "counted_from": "the valence band's top"}, "structure": {"cell": {"a": 10.801}, "sites": [["Gd", "8a", 0, 0, 0], ["Gd", "24d", 0.2813, 0, 0.25], ["O", "48e", 0.0993, 0.1408, 0.6292]], "relaxed_in": "r²SCAN", "starting_structure": "a measured one from the Crystallography Open Database"}, "ground_state": {"method": "r²SCAN", "program": "dft", "energy_above_hull_meV_per_atom": 0, "magnetic_order": "ferrimagnetic", "kind_of_order_is_decided_in_this_method": false}, "notes_on_the_results": {"notes": ["The 4f shell of the atom with the hole is limited to the seven electrons of Gd³⁺, as in the final state of the main line. The hole would otherwise draw in more. The limit also keeps the empty 4f orbitals out of ordinary bonding, which may make the energy a little too high.", "The same calculation in plain r²SCAN gives a mean of 1184.07 eV. Part of that difference is the core's own, and alike in all of the element's crystals.", "The spins were started in the crystal's ferrimagnetic order. The calculated moment on Gd, if it is real, would split the line into a multiplet. The hole's spin is lined up with it in the cheaper way, and only that one energy is given. Whether the hole leaves its atom in the same spin state isn't checked.", "The hole leaves the supercell charged. The DFT code adds 0.54 eV for its periodic images, with the electrons' permittivity of 4.5 that it gives in PBEsol.", "The DFT code warns that the energy may depend on the supercell's size.", "The remaining notes are on the crystal's structure and ground state.", "The magnetic order is undecided, since the lowest states are too close to rank with confidence. Its opposed Gd moments are equal, as in an antiferromagnet, and it counts as ferrimagnetic only because no symmetry relates their sites."]}, "run_times": {"this_property": ["HSE06 single point (40 atoms, 2×2×2 k-mesh, spin-polarised): 81 s on 16 vCPUs (AMD EPYC).", "PBEsol DFPT permittivity and Born charges with their ground state (40 atoms, 3×3×3 k-mesh, spin-polarised): 22 min on 16 vCPUs (AMD EPYC).", "pydefect, image-charge correction: 1 s on 4 vCPUs (AMD EPYC).", "r²SCAN single point (40 atoms, 2×2×2 k-mesh, spin-polarised): 29 s on 4 vCPUs (AMD EPYC).", "HSE06 ΔSCF core-level binding energy from a ground state and a core-hole run, 2 runs (40 atoms, 2×2×2 k-mesh, spin-polarised): 2.2 to 3.7 min each on 16 vCPUs (Intel Xeon).", "r²SCAN ΔSCF core-level binding energy from a ground state and a core-hole run, 2 runs (40 atoms, 2×2×2 k-mesh, spin-polarised): 56 s to 3.3 min each on 16 vCPUs (Intel Xeon).", "Together these used 8.9 vCPU-hours."]}}